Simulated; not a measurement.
{"formula": "Y3MnGaS7", "space_group": "P6_3", "property": "surface energy and band edges", "of": {"face": "(1 0 -1 0)", "termination": "half a plane of Mn, with S at 0.77 Å beneath it as cut"}, "method": {"name": "r²SCAN on a slab, with HSE06 for the band edges that are marked so", "program": "dft", "known_error": "Magnets with a gap are untested, and on ten faces of other crystals ionisation energies were on average 0.8 eV too low in r²SCAN and 0.4 eV off in HSE06, and up to 1.7 and 1.1 too low."}, "notes": ["The slab was started in the crystal's magnetic order, and no other was tried at the face.", "The moments are sizes, for each element's outermost atoms, however deep those lie. Each is within a sphere whose radius is about 0.4 of its atom's shortest bond, so a change in that bond at the face changes the value by that alone.", "The cut leaves half of one plane on each side, and a face that ends in a whole plane can have very different values.", "The cut breaks 10.1 Mn–S (2.50 to 2.62 Å) and 10.1 Y–S (2.79 to 2.99 Å) bonds per nm², besides 3.4 Mn–Mn (3.07 Å) and 3.4 Y–Mn (3.39 Å) contacts, for the two new faces together.", "The slab's atoms weren't shaken in DFT, so any distortion that orders the orbitals at the face may have been missed. In our tests with a U on six faces whose ions have a choice of orbitals, shaking lowered two surface energies, by 12 and 23%.", "The slab is bare and stoichiometric. A learned potential (PET-OMat) chose its cut and starting positions, from which r²SCAN relaxed it, with its middle held. A reconstruction may have been missed.", "The remaining notes are on the crystal's structure and ground state.", "r²SCAN can choose the wrong magnetic order, or give one to a crystal that really has none."], "caution": "Some of these results are doubtful; see the notes after them.", "structure": {"cell": {"a": 9.693, "c": 6.147}, "sites": [["Y", "6c", 0.1516, 0.3794, 0], ["Mn", "2a", 0, 0, 0.3211], ["Ga", "2b", "1/3", "2/3", 0.4251], ["S", "2b", "1/3", "2/3", 0.7907], ["S", "6c", 0.0912, 0.5724, 0.2658], ["S", "6c", 0.1044, 0.2425, 0.587]], "relaxed_in": "r²SCAN", "starting_structure": "a guess, made by putting other elements into another crystal's structure, and relaxing or resizing it with learned potentials", "slab": {"atoms": 72, "thickness_A": 25.2, "surface_cell": {"a": 6.15, "b": 9.69, "gamma": 90.0}}}, "values": {"surface_energy_J_per_m2": 0.68, "ionisation_energy_eV": 5.01, "electron_affinity_eV": 3.2, "ionisation_energy_hse06_eV": 5.55, "electron_affinity_hse06_eV": 2.74, "gap_at_face_eV": 1.81, "tensile_surface_stress_averaged_over_directions_N_per_m": -0.1, "outer_atoms_move_out_from_slab_middle_A": {"Mn": -0.33}, "moment_within_spheres_of_topmost_atoms_μB": {"Mn": 3.94}, "their_moment_within_spheres_in_the_crystal_μB": {"Mn": 4.18}}, "ground_state": {"method": "r²SCAN", "program": "dft", "energy_above_hull_meV_per_atom": 12, "magnetic_order": "antiferromagnetic"}, "notes_on_the_results": {"notes": ["The surface stress isn't converged with thickness: a thinner slab gives 0.1 N/m.", "The remaining notes are on the crystal's structure and ground state.", "Without a U, the gap in r²SCAN of a compound with moments on an open d shell can be several times too narrow."]}, "run_times": {"this_property": ["The learned potential PET-OMat, first guess at the structure, which DFT may not use (24 atoms): 10 s on 4 vCPUs (AMD EPYC).", "The learned potential PET-OMat, screening and relaxations of candidate slabs, 6 runs: from 57 s (at most 96 atoms, 1 face) to 8.2 min (at most 96 atoms, 12 faces) on 16 vCPUs (AMD EPYC), summing to 20 min.", "r²SCAN single point, 21 runs (spin-polarised): from 18 s (24 atoms, 36 k-points) to 15 min (120 atoms, 6 k-points, cell with vacuum) on 16 vCPUs (Intel Xeon), summing to 66 min.", "r²SCAN single point, 2 runs (120 atoms, 30 k-points, spin-polarised, cell with vacuum): 14 to 15 min each on 32 vCPUs (Intel Xeon).", "r²SCAN relaxation in a fixed cell, 6 runs (spin-polarised, cell with vacuum): from 69 s (48 atoms, 6 k-points, 5 steps) to 8.4 min (120 atoms, 8 k-points, 6 steps) on 16 vCPUs (Intel Xeon), summing to 24 min.", "r²SCAN single point with band energies, 4 runs (spin-polarised): from 21 s (24 atoms, 36 k-points, bands at 1 k-point) to 24 min (120 atoms, 10 k-points, bands at 17 k-points, cell with vacuum) on 16 vCPUs (Intel Xeon), summing to 41 min.", "HSE06 single point with band energies (24 atoms, 36 k-points, bands at 3 k-points, spin-polarised): 5.2 min on 16 vCPUs (Intel Xeon).", "HSE06 single point, 2 runs (spin-polarised, cell with vacuum): 3.6 min (48 atoms, 4 k-points) and 4.9 min (72 atoms, 2 k-points) on 16 vCPUs (Intel Xeon).", "Together these used 60 vCPU-hours.", "These runs were for 7 cuts of its faces together."]}}